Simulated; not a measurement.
{"formula": "Ba4YMn3O12", "space_group": "R-3m", "property": "surface energy and work function", "of": {"face": "(0 0 0 1)", "terminations": ["2 O (out of 3 O), with Ba at 0.19 Å and Mn at 1.19 Å beneath it as cut", "O (out of 3 O), with Mn at 1.32 Å beneath it as cut"]}, "method": {"name": "r²SCAN on a slab", "program": "dft", "known_error": "In our r²SCAN tests on four faces of Fe and Ni, work functions were 0.25 to 1.0 eV too low, and Fe's mean surface energy matched measurement; other magnets' are untested."}, "notes": ["The slab was started in the crystal's magnetic order, and no other was tried at the face.", "The surface stress is rough: in our test on one face of a metal, it went from 0.8 to 1.9 N/m with the mesh and the thickness.", "The moments are sizes, for each element's outermost atoms, however deep those lie. Each is within a sphere whose radius is about 0.4 of its atom's shortest bond, so a change in that bond at the face changes the value by that alone.", "The cut shares one plane's atoms unevenly between the two sides, and a face that ends in a whole plane can have very different values.", "The cut breaks 27.5 Ba–O (2.81 to 3.06 Å) and 10.3 Mn–O (1.89 to 1.98 Å) bonds per nm², for the two new faces together.", "The slab's two sides differ, so its energy and stress are their means, and any pair of numbers is in the order of the terminations.", "The slab's atoms weren't shaken in DFT, so any distortion that orders the orbitals at the face may have been missed. In our tests with a U on six faces whose ions have a choice of orbitals, shaking lowered two surface energies, by 12 and 23%.", "The slab is bare and stoichiometric. A learned potential (PET-OMat) chose its cut and starting positions, from which r²SCAN relaxed it, with its middle held. A reconstruction may have been missed, and no other thickness was tried.", "The remaining notes are on the crystal's structure and ground state.", "Without a U, r²SCAN can turn an insulating oxide or halide with moments into a metal.", "r²SCAN can give a metal moments that are too large, or that the real one lacks, and can choose the wrong order."], "caution": "Some of these results are doubtful; see the notes after them.", "values": {"mean_surface_energy_J_per_m2": 0.82, "work_function_eV": [3.88, 6.36], "mean_tensile_surface_stress_averaged_over_directions_N_per_m": -0.8, "outer_atoms_move_out_from_slab_middle_A": [{"O": -0.14}, {"O": 0.08}], "moment_within_spheres_of_topmost_atoms_μB": [{"Mn": 1.9}, {"Mn": 1.38}], "their_moment_within_spheres_in_the_crystal_μB": [{"Mn": 2.41}, {"Mn": 2.14}]}, "structure": {"cell": {"a": 5.798, "c": 28.384}, "sites": [["Ba", "6c", 0, 0, 0.1311], ["Ba", "6c", 0, 0, 0.2825], ["Y", "3a", 0, 0, 0], ["Mn", "3b", 0, 0, 0.5], ["Mn", "6c", 0, 0, 0.4112], ["O", "18h", 0.1461, 0.8539, 0.4579], ["O", "18h", 0.154, 0.846, 0.6218]], "relaxed_in": "r²SCAN", "starting_structure": "a guess, made by putting other elements into another crystal's structure, and relaxing or resizing it with learned potentials", "slab": {"atoms": 80, "thickness_A": 18.9, "surface_cell": {"a": 5.81, "b": 10.03, "gamma": 90.0}}}, "ground_state": {"method": "r²SCAN", "program": "dft", "energy_above_hull_meV_per_atom": 21, "magnetic_order": "antiferromagnetic", "kind_of_order_is_decided_in_this_method": false}, "notes_on_the_results": {"notes": ["Relaxing moves O atoms by up to 1.4 Å, so the values are of a face that has rearranged, and may no longer end as it was cut.", "In r²SCAN+U (U = 1.7 eV on Mn) the crystal is a metal. Here it's relaxed and cut without the U, which our slabs keep only for closed shells, or for magnets with a clear gap. The slab's d or f electrons may still have settled in other orbitals than the crystal's, which isn't checked directly.", "The remaining notes are on the crystal's structure and ground state.", "The magnetic order is undecided, since the lowest states are too close to rank with confidence.", "In its magnetic order, a distortion strains the crystal by up to 0.5% and shifts atoms by up to 0.05 Å, which is averaged out in the structure that is given.", "The ground state's Fermi level lies about 0.1 eV below a gap of about 2.2 eV, with 2 holes between them for every 40 atoms. A functional without exact exchange, or a high symmetry, can spread out a carrier that the real crystal traps."]}, "run_times": {"this_property": ["The learned potential PET-OMat, first guess at the structure, which DFT may not use (40 atoms): 14 s on 4 vCPUs (Intel Xeon).", "The learned potential PET-OMat, screening and relaxations of candidate slabs, 6 runs: from 12 s (at most 96 atoms) to 7.8 min (at most 166 atoms, 7 faces) on 16 vCPUs, summing to 20 min.", "r²SCAN relaxation in a fixed cell, 3 runs (spin-polarised, cell with vacuum): from 14 min (80 atoms, 28 k-points, 8 steps) to 27 min (120 atoms, 16 k-points, 11 steps) on 16 vCPUs (Intel Xeon), summing to 56 min.", "r²SCAN relaxation in a fixed cell (120 atoms, 16 k-points, spin-polarised, cell with vacuum, 10 steps): 19 min on 32 vCPUs (Intel Xeon).", "r²SCAN single point, 7 runs (spin-polarised): from 2.2 min (40 atoms, 420 k-points) to 27 min (120 atoms, 30 k-points, cell with vacuum) on 16 vCPUs, summing to 80 min.", "r²SCAN single point with band energies, 2 runs (120 atoms, 30 k-points, bands at 14 k-points, spin-polarised, cell with vacuum): 14 to 32 min each on 16 vCPUs (Intel Xeon).", "Together these used 64 vCPU-hours.", "These runs were for 4 cuts of its faces together."]}}